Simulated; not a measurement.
{"formula": "TiFeIrIn", "space_group": "F-43m", "property": "magnetic ground state among collinear orders", "method": {"name": "r²SCAN", "program": "dft", "known_error": "On metals of V to Ni other than oxides and halides in our tests, it told rightly whether a magnet has a net moment or is an antiferromagnet in 82 of 96, made strong magnets' net moments 14% too large on average, and gave moments to 13 of 22 that have no magnetic order. Its competing phases and elements may have used any of our builds. Put on one zero, their energies agreed within 0.13 meV per atom in nine of ten, but about one magnetic run in fifty ended in another state."}, "notes": ["The moments are spins alone, and a site's is that within a sphere whose radius is about 0.4 of its atom's shortest bond.", "The values with spin–orbit coupling rest on a further run, with no atom moved and the spins started along c. All the others leave it out.", "r²SCAN puts the magnetic metals Cr, Fe and Co too low in energy beside many of their compounds, so one that has been made can seem unstable, most of all where that element is among its competing phases.", "Plain r²SCAN's moments in the antiferromagnetic metals that we tested were about right where the measured ones are large, but 1 to 2 μB too high where those are about 2 μB or less. Plain r²SCAN also gives moments, small or large, to many metals that have no magnetic order."], "caution": "Some of these results are doubtful; see the notes after them.", "structure": {"cell": {"a": 6.259}, "sites": [["Ti", "4a", 0, 0, 0], ["Fe", "4c", 0.25, 0.25, 0.25], ["Ir", "4d", 0.75, 0.75, 0.75], ["In", "4b", 0.5, 0.5, 0.5]], "relaxed_in": "r²SCAN", "starting_structure": "a calculated one from the Open Quantum Materials Database"}, "values": {"magnetic_order": "antiferromagnetic", "kind_of_order_is_decided_in_this_method": true, "net_moment_μB_per_formula_unit": 0.0, "site_moments_μB": {"Fe": [2.57, -2.57]}, "with_spin_orbit": {"sizes_of_spin_moments_μB": {"Fe": 2.56}}, "without_it_on_the_same_k_points": {"sizes_of_spin_moments_μB": {"Fe": 2.55}}, "list_of_orders": [{"order": "the ground state's order (spins opposed in 2/3 of the Fe–Fe pairs at 4.43 Å and 1/3 at 6.26 Å)", "energy_meV_per_magnetic_atom": -99}, {"order": "spins opposed in 2/3 of the Fe–Fe pairs at 4.43 Å and none at 6.26 Å", "energy_meV_per_magnetic_atom": -95}, {"order": "spins opposed in half of the Fe–Fe pairs at 4.43 Å and all at 6.26 Å", "energy_meV_per_magnetic_atom": -31}, {"order": "parallel spins on Fe with Ti opposed", "energy_meV_per_magnetic_atom": 0}]}, "ground_state": {"method": "r²SCAN", "program": "dft", "energy_above_hull_meV_per_atom": 132}, "notes_on_the_results": {"notes": ["By their coarse meshes of k-points, the list's energies can be several meV off.", "Spins are opposed in 2/3 of the Fe–Fe pairs at 4.43 Å and in 1/3 at 6.26 Å.", "This is the lowest state found from nine collinear starts. The list's distances and energies, per Fe, are from rougher runs with fewer k-points, on the structure relaxed from parallel spins. With the two compared states relaxed and with the full k-points, this state lies 96 meV per Fe below the state whose large Fe spins are parallel. The list leaves out the state without moments, which lies at +145.", "In its magnetic order, a distortion strains the crystal by up to 0.7%, which is averaged out in the structure that is given."]}}